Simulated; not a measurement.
{"formula": "Ac2MnIrO8", "space_group": "P-1", "property": "electric field gradients and quadrupole couplings", "method": {"name": "r²SCAN+U (U = 1.7 eV on Mn)", "program": "dft", "known_error": "These runs use the DFT code's usual PAW data, as the ground state did."}, "notes": ["The gradients are for atoms at rest. Vzz is the tensor's principal value of largest size. A coupling is the size of eQVzz/h, for the isotope's tabulated quadrupole moment Q (Stone, IAEA, INDC(NDS)-0833, 2021). A site's number counts its element's sites in the structure's order.", "Spin–orbit coupling is left out, which can move the gradients at and beside Ir. In our tests it moved some heavy elements' by next to nothing, and Bi's in Bi₂Se₃ by over half.", "We haven't compared a gradient at Ac with measurement, so the known error doesn't cover it.", "The gradients are those of the magnetic state, whose order, uneven filling of the orbitals or slight distortion can give a site a gradient or an asymmetry that the structure's symmetry forbids. Where it makes a site's atoms differ, the largest is given. An NQR line leaves out the hyperfine field of that order, which would split it.", "The gradient at Ir depends on how its open d shell is filled, which spin–orbit coupling, left out here, can change. In our tests on four salts of Fe with nearly degenerate d orbitals, the splittings were mostly 1.6 to 3 times too large.", "The remaining notes are on the crystal's structure and ground state.", "The magnetic orders were compared without spin–orbit coupling, which is strong on Ir, and can change which is lowest.", "r²SCAN+U can choose the wrong magnetic order, or give one to a crystal that really has none."], "caution": "Some of these results are doubtful; see the notes after them.", "values": {"sites": {"Mn": {"Vzz_1e21_V_per_m2": 4.29, "asymmetry": 0.82, "isotope": "55Mn", "quadrupole_coupling_size_MHz": 34.2, "highest_NQR_line_MHz": 9.33}, "Ac": {"Vzz_1e21_V_per_m2": -25.8, "asymmetry": 0.58}, "Ir": {"Vzz_1e21_V_per_m2": -8.86, "asymmetry": 0.79, "Vzz_axis": "at 82° to its shortest bond (to O)", "isotope": "191Ir", "quadrupole_coupling_size_MHz": 175, "highest_NQR_line_MHz": 96.2}, "O1": {"Vzz_1e21_V_per_m2": 5.8, "asymmetry": 0.5, "isotope": "17O", "quadrupole_coupling_size_MHz": 3.59, "highest_NQR_line_MHz": 1.03}, "O2": {"Vzz_1e21_V_per_m2": 6.42, "asymmetry": 0.34, "isotope": "17O", "quadrupole_coupling_size_MHz": 3.97, "highest_NQR_line_MHz": 1.17}, "O3": {"Vzz_1e21_V_per_m2": 8.28, "asymmetry": 0.85, "isotope": "17O", "quadrupole_coupling_size_MHz": 5.12, "highest_NQR_line_MHz": 1.39}, "O4": {"Vzz_1e21_V_per_m2": 3.5, "asymmetry": 0.77, "isotope": "17O", "quadrupole_coupling_size_MHz": 2.17, "highest_NQR_line_MHz": 0.595}}}, "structure": {"cell": {"a": 5.249, "b": 5.949, "c": 6.306, "alpha": 77.66, "beta": 68.28, "gamma": 76.9}, "sites": [["Mn", "1a", 0, 0, 0], ["Ac", "2i", 0.3685, 0.8232, 0.3436], ["Ir", "1c", 0, 0.5, 0], ["O", "2i", 0.1968, 0.0383, 0.6754], ["O", "2i", 0.2105, 0.7003, 0.0518], ["O", "2i", 0.2263, 0.1805, 0.0508], ["O", "2i", 0.2256, 0.5199, 0.6927]], "relaxed_in": "r²SCAN+U (U = 1.7 eV on Mn)", "starting_structure": "a calculated one from the Alexandria database"}, "ground_state": {"method": "r²SCAN+U", "program": "dft", "energy_above_hull_meV_per_atom": 67, "magnetic_order": "antiferromagnetic", "kind_of_order_is_decided_in_this_method": false}, "notes_on_the_results": {"notes": ["By Löwdin's projections in the DFT code, Ir's d orbitals hold 6.64 electrons, and dxy + dx²−y² − (dxz + dyz)/2 − dz² is −0.53, with z along the axis of Vzz. These counts move charge from anions to cations, so they compare only between sites with like neighbours, and to about 0.03 electron. A positive imbalance makes Vzz more positive, but uneven p orbitals, which aren't counted, often outweigh it.", "The gradient at Ir is less sure than the known error says.", "Where the asymmetry is near 1, Vzz's sign and axis say little.", "The remaining notes are on the crystal's structure and ground state.", "The magnetic order is undecided, since the lowest states are too close to rank with confidence.", "The electrons with a U may settle in several states, and this is the lowest that a search found in this cell.", "The crystal has moments on Ir, which has no U, and in our tests on such compounds so narrow a gap in r²SCAN+U was typically a seventh of HSE06's.", "We don't give the band gap with spin–orbit coupling, which is in doubt."]}, "run_times": {"this_property": ["r²SCAN+U single point with electric field gradients (24 atoms, 280 k-points, spin-polarised): 92 s on 16 vCPUs (Intel Xeon).", "r²SCAN+U single point (24 atoms, 280 k-points, spin-polarised): 3.0 min on 16 vCPUs (Intel Xeon).", "Together these used 73 vCPU-minutes."]}}